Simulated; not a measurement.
{"formula": "Sr4As2O", "space_group": "I4/mmm", "property": "surface energy and band edges", "of": {"face": "(1 0 1)", "terminations": ["SrO, with Sr at 0.80 Å beneath it as cut", "Sr, with As at 0.88 Å beneath it as cut"]}, "method": {"name": "r²SCAN+rVV10 on a slab, with HSE06 for the band edges that are marked so", "program": "dft", "known_error": "In our tests on ten faces, ionisation energies were on average 0.4 eV off in HSE06 and 0.8 in r²SCAN, and up to 1.1 and 1.7 too low (MgO), and seven faces' affinities 0.3 and 0.4 eV off on average, and up to 0.9 and 1.2; the surface energy is untested."}, "notes": ["The band edges are the crystal's own, and leave out the face's states in the gap, which either side may hold.", "The cut breaks 14.6 Sr–As (3.28 to 3.47 Å) and 4.9 Sr–O (2.41 to 2.82 Å) bonds per nm², for the two new faces together.", "The slab's two sides differ, so its energy and stress are their means, and any pair of numbers is in the order of the terminations.", "The slab is bare and stoichiometric. A learned potential (PET-OMat) chose its cut and starting positions, from which r²SCAN+rVV10 relaxed it, with its middle held. A reconstruction may have been missed.", "The remaining notes are on the crystal's structure and ground state.", "The gap in r²SCAN+rVV10 is typically 20 to 30% too narrow, by our tests."], "caution": "Some of these results are doubtful; see the notes after them.", "structure": {"cell": {"a": 4.827, "c": 16.284}, "sites": [["Sr", "4c", 0, 0.5, 0], ["Sr", "4e", 0, 0, 0.1731], ["As", "4e", 0, 0, 0.364], ["O", "2a", 0, 0, 0]], "relaxed_in": "r²SCAN+rVV10", "starting_structure": "a calculated one from the Materials Project", "slab": {"atoms": 35, "thickness_A": 23.1, "surface_cell": {"a": 4.83, "b": 8.83, "gamma": 105.9}}}, "values": {"mean_surface_energy_J_per_m2": 0.77, "ionisation_energy_eV": [2.41, 2.73], "electron_affinity_eV": [0.89, 1.22], "ionisation_energy_hse06_eV": [2.51, 2.84], "electron_affinity_hse06_eV": [0.68, 1.02], "empty_surface_states_below_conduction_bottom_eV": 0.37, "mean_tensile_surface_stress_averaged_over_directions_N_per_m": 0.4, "outer_atoms_move_out_from_slab_middle_A": [{"Sr": 0.02, "O": -0.11}, {"Sr": -0.59}]}, "ground_state": {"method": "r²SCAN+rVV10", "program": "dft", "energy_above_hull_meV_per_atom": 0, "magnetic_order": "none"}, "notes_on_the_results": {"notes": ["The lowest of the face's empty states lies only 1.27 eV under the lower of the two vacuum levels. If it's on that side, it may reach well outside the face.", "Another cut of this face gives 0.78 J/m²."]}, "run_times": {"this_property": ["The learned potential PET-OMat, first guess at the structure, which DFT may not use (7 atoms): 12 s on 4 vCPUs (Intel Xeon).", "The learned potential PET-OMat, screening and relaxations of candidate slabs, 3 runs (at most 128 atoms): from 34 s (1 face) to 3.5 min (14 faces) on 16 vCPUs (Intel Xeon), summing to 5.0 min.", "r²SCAN+rVV10 relaxation in a fixed cell (14 atoms, 16 k-points, cell with vacuum, 5 steps): 30 s on 4 vCPUs (Intel Xeon).", "r²SCAN+rVV10 relaxation in a fixed cell, 9 runs (cell with vacuum): from 12 s (21 atoms, 16 k-points, 4 steps) to 1.7 min (84 atoms, 6 k-points, 7 steps) on 16 vCPUs (AMD EPYC), summing to 7.8 min.", "r²SCAN+rVV10 single point, 7 runs: from 8 s (7 atoms, 75 k-points) to 44 s (21 atoms, 9 k-points, cell with vacuum) on 4 vCPUs, summing to 2.4 min.", "r²SCAN+rVV10 single point, 13 runs: from 12 s (42 atoms, 3 k-points, cell with vacuum) to 84 s (84 atoms, 9 k-points, cell with vacuum) on 16 vCPUs (AMD EPYC), summing to 9.2 min.", "r²SCAN+rVV10 single point with band energies, 5 runs (cell with vacuum): from 17 s (21 atoms, 25 k-points, bands at 17 k-points) to 3.1 min (84 atoms, 9 k-points, bands at 14 k-points) on 16 vCPUs (AMD EPYC), summing to 10 min.", "r²SCAN+rVV10 single point with band energies (7 atoms, 75 k-points, bands at 1 k-point): 8 s on 4 vCPUs (Intel Xeon).", "HSE06 single point with band energies (7 atoms, 75 k-points, bands at 1 k-point): 15 s on 16 vCPUs (AMD EPYC).", "HSE06 single point, 3 runs (cell with vacuum): from 40 s (14 atoms, 9 k-points) to 34 min (42 atoms, 3 k-points) on 16 vCPUs (AMD EPYC), summing to 43 min.", "HSE06 single point, 2 runs (56 atoms, 4 k-points, cell with vacuum): 1.8 to 2.1 h each on 32 vCPUs (AMD EPYC).", "Together these used 147 vCPU-hours.", "These runs were for 5 cuts of its faces together."]}}